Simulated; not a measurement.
{"formula": "Pb2Mn3(HPO4)2(PO4)2", "space_group": "P2_1/c", "property": "refractive index and optical absorption", "method": {"name": "r²SCAN+U by independent particles, moved to HSE06's gap, without excitons, local fields, phonons or spin–orbit coupling", "program": "dft", "known_error": "We have no test on magnets, and in our tests on 54 other crystals with direct gaps over 1.2 eV, it missed the refractive index measured below the gap by 3% on average."}, "notes": ["In a magnet one shift for all transitions is crude, and those within an ion's own shell, which colour many such crystals, are missing. If p, d or f levels of Pb form a band edge, spin–orbit coupling mixes them, which can brighten a weak or forbidden transition, though not one that parity forbids, and can shrink the spread between polarisations.", "Spin–orbit coupling, which is left out, narrows the band gap by an estimated 0.58 eV, and may move the onsets by as much.", "The onsets share the error of HSE06's gap. In our tests on 44 magnetic insulators of 3d metals, HSE06 missed the measured gap, mostly an edge of absorption, by 0.7 eV on average, and was usually too wide.", "Coordinates of k are in the reciprocal axes of the conventional cell.", "The remaining notes are on the crystal's structure and ground state.", "In our tests on oxides of divalent Mn or Ni, the gap in r²SCAN with a U was mostly too narrow, by up to 1.8 eV.", "With spin–orbit coupling a gap in r²SCAN+U is usually too narrow, so it needn't be nearer the real one than the gap without.", "r²SCAN+U can choose the wrong magnetic order, or give one to a crystal that really has none."], "caution": "The crystal's structure or ground state is in some doubt; see the notes after the results.", "values": {"refractive_index_at_long_wavelengths": 1.77, "electronic_permittivity": 3.14, "refractive_index_at_589_nm": 1.8, "refractive_index_at_589_nm_by_polarisation": {"at 9° from a": 1.79, "along b": 1.8, "nearly perpendicular to the ab plane": 1.8}, "birefringence_at_long_wavelengths": 0.016, "birefringence_at_589_nm": 0.016, "abbe_number": 45, "onset_of_direct_absorption_at_1_per_μm_eV": 4.85, "onset_above_band_gap_eV": 0.09, "onset_of_direct_absorption_at_10_per_μm_eV": 6.26, "direct_absorption_at_589_nm_per_μm": 0, "efficiency_of_an_ideal_solar_cell_0.5_μm_thick_by_direct_absorption_percent": 0.0}, "structure": {"cell": {"a": 7.949, "b": 8.927, "c": 9.6, "beta": 100.9}, "sites": [["Pb", "4e", 0.4085, 0.0253, 0.2532], ["Mn", "2a", 0, 0, 0], ["Mn", "4e", 0.1063, 0.6377, 0.0923], ["H", "4e", 0.3976, 0.1722, 0.9285], ["P", "4e", 0.1414, 0.2051, 0.7314], ["P", "4e", 0.3418, 0.7047, 0.4338], ["O", "4e", 0.0489, 0.181, 0.8566], ["O", "4e", 0.0748, 0.0975, 0.6081], ["O", "4e", 0.1144, 0.1299, 0.1825], ["O", "4e", 0.2499, 0.6073, 0.5283], ["O", "4e", 0.2932, 0.6701, 0.2764], ["O", "4e", 0.317, 0.6307, 0.9706], ["O", "4e", 0.3377, 0.186, 0.7821], ["O", "4e", 0.4604, 0.1654, 0.0347]], "relaxed_in": "r²SCAN+U (U = 1.7 eV on Mn)", "starting_structure": "a measured one from the Crystallography Open Database"}, "ground_state": {"method": "r²SCAN+U", "program": "dft", "energy_above_hull_meV_per_atom": 0, "magnetic_order": "antiferromagnetic"}, "notes_on_the_results": {"notes": ["Every transition is moved up by 0.95 eV, which makes the least direct gap 4.78 eV, as in HSE06. That is also its band gap, to within 0.02 eV.", "The transition across r²SCAN+U's least direct gap, at a point near k = (0.5, 0.11, 0), is weak: its Kane energy 2|p|²/m is 0.11 eV, as a mean over polarisations. The first transition at that point whose mean Kane energy is 1 eV or more lies 1.89 eV higher.", "Some polarisation reaches 1 per μm at 4.78 eV, and at 5.08 eV all of them do, a spread of 0.30 eV. The first polarisation lies at 22° from a and the last at 30° from c, 71° apart.", "Up to 12 eV, the mean ε₂, smoothed by 0.1 eV, has a peak of 3.3 at 8.3 eV.", "The remaining notes are on the crystal's structure and ground state.", "In rougher runs, whose k-points may differ, another magnetic order lies only 2.8 meV per Mn above the one that is given, and has a gap in r²SCAN+U that is about 0.4 eV narrower.", "The ground state's band edges weren't searched for again with spin–orbit coupling, so its gap with that may be too wide."]}, "run_times": {"this_property": ["HSE06 single point with band energies (54 atoms, 12 k-points, bands at 7 k-points, spin-polarised): 92 s on 32 vCPUs (AMD EPYC).", "r²SCAN+U single point with independent-particle optics (54 atoms, 60 k-points, 370 bands, k·p interpolation between the k-points, spin-polarised): 5.5 min on 16 vCPUs (AMD EPYC).", "r²SCAN+U single point with independent-particle optics (54 atoms, 60 k-points, 1 k-point for the optics, 118 empty bands, spin-polarised): 3.2 min on 16 vCPUs (AMD EPYC).", "Together these used 3.1 vCPU-hours."]}}